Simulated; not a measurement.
{"film": "amorphous InGaZnO₄ of low density (5.24 g/cm³)", "defect": "one added H", "method": "Plane-wave PAW DFT in VASP 6.6.1, with the potentials In_d, Ga_d_GW, Zn, O and H, at 450 eV, in a periodic amorphous cell of about 72 metal atoms, made self-consistent at the one k-point (¼, ¼, ¼). Each run begins with a rough one in PBEsol, which in a charged cell gives a BRMIX warning, as it starts from neutral atoms. Every run is a single point at a structure that r²SCAN relaxed in our DFT code, in a cell that a learned potential had quenched. A defect's structure is a minimum from a search about one site. It needn't be the lowest there, nor its charge the stable one. The cell has one defect for about 100 O, and a uniform background cancels any charge. Its O are matched to the perfect film's by the least movement, which also names any vacant site, and a distance from the defect is from the nearest of that site and its H. r²SCAN and LAK are meta-GGAs, and HSE06 is a screened hybrid. A quadrupole coupling, as NMR sees it, is C_Q = eQV_zz/h, where V_zz is the largest principal value in size of the electric field gradient at the nucleus, with the atoms at rest and no spin. η is that tensor's asymmetry, from 0 to 1, and near 1 the sign of C_Q means little. Q is 2.85783 for ²H, −25.58 for ¹⁷O, 772 for ¹¹⁵In, 107 for ⁷¹Ga and 122 for ⁶⁷Zn, in mb (Pyykkö, Mol. Phys. 116, 1328, 2018), the last good to 8%. The cores are frozen, so their polarisation is left out. The atoms described are any H, any hydroxyl's O, the nearest metal to any H on metal and, where electrons are trapped, the nearby metal or pair of metals whose spheres gain most s electrons in r²SCAN. Beside an H, those must also match the metals that hold the electrons in our DFT code. If that leaves no O or no metal, the most changed one is added, which is that within 4 Å whose 1s level the defect moves most, up or down. In, Ga and Zn count as bonded to O within 2.65, 2.35 and 2.5 Å, and to H within 2.45, 2.2 and 2.25, and H to O within 1.3.", "film's_making": "The film is modelled by 8 cubic, periodic and stoichiometric cells of 168 atoms, with no surface and no hydrogen of their own. A learned potential cooled each from a melt, at 10 K/ps from 1,900 to 700 K, in a swollen box that it then released, which left it less dense, with wider voids. r²SCAN relaxed the cells to zero pressure, though a cube keeps a shear stress of about 1 GPa, and aged them: it put a vacancy (neutral, and +2) or a proton at each O, or a hydride beside each metal atom, relaxed, undid that and relaxed again, and kept any form that was over 0.04 eV lower with no O–O or metal–metal bond. A wider search can still find lower ones. A sputtered or ALD film isn't made so, and its structure may differ.", "known_errors": "Against PySCF's r²SCAN with all electrons in 11 small molecules, the gradients at In, Ga and Zn were on average 10 to 12% too small with the usual potentials, and 2 to 4% with semicore ones, which free the next s and p shells. With either they were about 4% too small at O, and 3% too large at H. In four cells of amorphous InGaZnO₄, semicore potentials raised In's by 10%, Ga's by 9% and Zn's by 4%. No value here is corrected for that. In five defects' cells with the usual potentials, a cutoff of 600 eV or four k-points moved an element's in r²SCAN by under 1% on average. No larger cell was tried, and no second code has repeated a film.", "lab_check": "Against seven measured couplings of Zn, Ga and O in crystalline oxides and hydroxides, r²SCAN's median miss was 20%, which misses our bar of 15%, LAK's 20% and HSE06's 18%. r²SCAN's were 20 to 26% too small at three Ga, 43% at the one Zn, and up to 17% too large at three O. With semicore potentials, which we tried afterwards, its median miss was 18%. We found none at In or H, or in a film.", "series": "Quadrupole couplings: added H atoms in amorphous InGaZnO₄ of low density (5.24 g/cm³)", "cell": {"name": "cell 2, site 101", "atoms_with_no_defect": "In24 Ga24 Zn24 O96", "side_Å": 13.11, "film's_density_g/cm³": 5.24}, "charge": "+1", "hydrogen_is": "a hydroxyl", "atoms_within_4_Å_of_the_defect_or_described_below,_by_their_numbers_in_this_cell,_xyz_in_Å": "H 168: 0.00 0.00 0.00; O 134: 0.92 0.23 -0.24; O 160: -1.63 -0.09 0.40; Ga 25: -2.02 -0.38 -1.38; Ga 39: 1.85 1.43 1.10; Zn 51: -1.51 1.64 1.35; In 13: 1.24 1.18 -2.04; O 108: -0.37 -2.57 0.91; O 101: -0.76 0.07 -2.72; O 105: 0.28 2.03 2.03; Ga 26: -1.98 -1.69 1.33; O 124: 2.31 -0.18 1.92; In 15: 1.34 -1.94 1.97; O 137: 2.32 2.35 -0.51; O 103: -1.89 2.81 -0.14; O 96: -2.15 -2.22 -1.61; O 89: -0.02 2.75 -2.57; O 114: 0.49 -2.71 -2.63; In 6: -0.55 -3.65 -1.04; O 126: -2.37 -0.85 2.93", "nuclei": [{"nucleus": "²H of atom 168", "is": "a hydroxyl's H", "neighbours_(and_how_many_O_each_metal_has)": "nearest O at 0.981 and 1.69 Å; its O has Ga at 2.02 Å (5 O), In at 2.06 Å (5 O)", "C_Q_MHz": {"r²SCAN": 0.233, "LAK": 0.232, "HSE06": 0.234}, "η": {"r²SCAN": 0.09, "LAK": 0.09, "HSE06": 0.09}}, {"nucleus": "¹⁷O of atom 134", "is": "a hydroxyl's O", "neighbours_(and_how_many_O_each_metal_has)": "Ga at 2.02 Å (5 O), In at 2.06 Å (5 O); H at 0.981 Å", "from_the_defect_Å": 0.98, "in_the_perfect_film": "Ga at 1.96 Å (5 O), Zn at 2.00 Å (4 O), In at 2.03 Å (5 O)", "moved_from_there_Å": 0.43, "in_the_perfect_film_in_r²SCAN": {"C_Q_MHz": -3.78, "η": 0.47}, "C_Q_MHz": {"r²SCAN": -5.3, "LAK": -5.46, "HSE06": -5.41}, "η": {"r²SCAN": 0.92, "LAK": 0.81, "HSE06": 0.94}}, {"nucleus": "⁶⁷Zn of atom 51", "is": "the most changed metal within 4 Å", "neighbours": "O at 1.94, 1.95, 1.98 and 2.17 Å; nearest metal In at 3.10 Å", "from_the_defect_Å": 2.6, "in_the_perfect_film": "O at 1.93, 1.93, 1.95 and 2.00 Å; nearest metal Ga at 2.84 Å", "moved_from_there_Å": 0.85, "in_the_perfect_film_in_r²SCAN": {"C_Q_MHz": 25.6, "η": 0.23}, "C_Q_MHz": {"r²SCAN": 19.9, "LAK": 20.4, "HSE06": 20.2}, "η": {"r²SCAN": 0.44, "LAK": 0.42, "HSE06": 0.44}}], "other_atoms_within_4_Å": {"columns": "the atom (and its neighbours), its distance from the defect in Å, C_Q in MHz in the perfect film in r²SCAN, the same here in r²SCAN, LAK and HSE06, and η here in r²SCAN", "rows": ["O 160 (Ga2Zn) 1.68 5.35 4.66 4.39 4.82 0.34", "Ga 25 (4 O) 2.47 15.7 12.5 12.5 13.0 0.48", "Ga 39 (5 O) 2.58 13.7 -10.8 -11.0 -11.1 0.93", "In 13 (5 O) 2.66 -319 247 245 262 0.98", "O 108 (In2Ga) 2.75 6.34 6.23 5.85 6.47 0.24", "O 101 (InGa2Zn) 2.82 -2.66 -2.59 -2.47 -2.70 0.41", "O 105 (Ga2Zn) 2.88 5.00 5.90 5.49 6.12 0.30", "Ga 26 (4 O) 2.92 11.6 17.2 17.1 17.8 0.16", "O 124 (InGaZn) 3.00 -4.50 -4.59 -4.18 -4.84 0.75", "In 15 (4 O) 3.07 272 285 278 302 0.42", "O 137 (InGa2) 3.34 4.28 4.51 4.06 4.77 0.84", "O 103 (In2Zn2) 3.39 2.24 -1.46 -1.34 -1.54 0.73", "O 96 (InGaZn2) 3.48 3.26 3.21 3.04 3.32 0.90", "O 89 (InGaZn2) 3.76 1.70 1.99 1.84 2.09 0.57", "O 114 (In2Zn) 3.81 4.07 4.12 3.78 4.31 0.70", "In 6 (6 O) 3.83 231 246 242 259 0.38", "O 126 (InGaZn) 3.86 4.87 3.96 3.64 4.18 0.77"]}, "run_times": ["r²SCAN ground state, with core levels and field gradients, in VASP, 2 runs (168 to 169 atoms): 586 to 1,088 s each on 16 vCPUs (AMD EPYC).", "LAK ground state, with core levels and field gradients, in VASP (169 atoms): 758 s on 16 vCPUs (Intel Xeon).", "HSE06 ground state, with core levels and field gradients, in VASP (169 atoms): 3,223 s on 16 vCPUs (Intel Xeon)."]}